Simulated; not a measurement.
{"formula": "Ti2Sb", "space_group": "I4/mmm", "property": "electric field gradients and quadrupole couplings", "method": {"name": "r²SCAN", "program": "dft", "known_error": "In our tests on 74 crystals, none a known magnet or with a U, 83 quadrupole couplings lay typically 10% from the measured ones, but small ones can be far off, and in four salts with nearly degenerate d orbitals Fe's Mössbauer splittings were mostly 1.6 to 3 times too large."}, "notes": ["The gradients are for atoms at rest. Vzz is the tensor's principal value of largest size. A coupling is the size of eQVzz/h, for the isotope's tabulated quadrupole moment Q (Stone, IAEA, INDC(NDS)-0833, 2021). A site's number counts its element's sites in the structure's order.", "Spin–orbit coupling is left out, which can move the gradients at and beside Sb. In our tests it moved some heavy elements' by next to nothing, and Bi's in Bi₂Se₃ by over half.", "The remaining notes are on the crystal's structure and ground state.", "r²SCAN can give a metal moments that are too large, or that the real one lacks, and can choose the wrong order."], "caution": "Some of these results are doubtful; see the notes after them.", "values": {"sites": {"Ti1": {"Vzz_1e21_V_per_m2": -2.96, "asymmetry": 0.46, "isotope": "49Ti", "quadrupole_coupling_size_MHz": 17.7, "highest_NQR_line_MHz": 3.71}, "Ti2": {"Vzz_1e21_V_per_m2": -4.91, "asymmetry": 0.06, "isotope": "49Ti", "quadrupole_coupling_size_MHz": 29.3, "highest_NQR_line_MHz": 6.29}, "Sb": {"Vzz_1e21_V_per_m2": -1.67, "asymmetry": 0.3, "Vzz_axis": "along c (towards a neighbouring Ti)", "isotope": "121Sb", "quadrupole_coupling_size_MHz": 21.9, "highest_NQR_line_MHz": 6.45}}}, "structure": {"cell": {"a": 3.948, "c": 14.596}, "sites": [["Ti", "4c", 0, 0.5, 0], ["Ti", "4e", 0, 0, 0.1687], ["Sb", "4e", 0, 0, 0.3583]], "relaxed_in": "r²SCAN", "starting_structure": "a calculated one from the Materials Project"}, "ground_state": {"method": "r²SCAN", "program": "dft", "energy_above_hull_meV_per_atom": 0, "magnetic_order": "antiferromagnetic"}, "notes_on_the_results": {"notes": ["By Löwdin's projections, Sb's p orbital along the axis of Vzz holds 1.34 electrons, and the two across it 1.30 each on average. These counts move charge from anions to cations, so they compare only between sites with like neighbours, and to about 0.03 electron. In our tests an imbalance of under 0.2 electron followed the gradient poorly.", "At Ti1 and Ti2, a coarser mesh of k-points may change the gradient by up to a quarter, or by 0.04 × 10²¹ V/m² where it is small.", "The gradients are those of the magnetic state, whose order, uneven filling of the orbitals or slight distortion can give a site a gradient or an asymmetry that the structure's symmetry forbids. Where it makes a site's atoms differ, the largest is given. Vzz runs from −1.67 to −1.61 at Sb and from −4.91 to −4.70 at Ti2. An NQR line leaves out the hyperfine field of that order, which would split it.", "The remaining notes are on the crystal's structure and ground state.", "In its magnetic order, a distortion shifts atoms by up to 0.02 Å, which is averaged out in the structure that is given."]}, "run_times": {"this_property": ["r²SCAN single point with electric field gradients, 2 runs (24 atoms, spin-polarised): 1.7 min (288 k-points) and 2.3 min (432 k-points) on 16 vCPUs (AMD EPYC).", "r²SCAN single point (24 atoms, 288 k-points, spin-polarised): 5.0 min on 16 vCPUs (AMD EPYC).", "Together these used 2.4 vCPU-hours."]}}